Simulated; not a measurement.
{"formula": "ZrCoAu", "space_group": "Cmcm", "property": "plasma frequency and Fermi velocity", "method": {"name": "r²SCAN", "program": "The DFT code and BoltzTraP2 26.3.1", "known_error": "In our tests on 28 metals, its plasma frequencies missed the measured ones by 13% in the median and were mostly too high, most of all in the magnets Fe and FeSn, at 1.7 and 2.6 times the measured."}, "notes": ["BoltzTraP2 interpolated the bands from 196 irreducible k-points. The sums over the Fermi surface are at 300 K, without spin–orbit coupling. The plasma frequency is Drude's, unscreened. All electrons are taken to have one mean free path λ, which isn't calculated. Correlations that make electrons heavier are left out.", "These are the figures of the magnetic order that is given, and can change much with that order.", "The remaining notes are on the crystal's structure and ground state.", "r²SCAN puts the magnetic metals Cr, Fe and Co too low in energy beside many of their compounds, so one that has been made can seem unstable, most of all where that element is among its competing phases.", "r²SCAN can give a metal moments that are too large, or that the real one lacks, and can choose the wrong order."], "caution": "The crystal's structure or ground state is in some doubt; see the notes after the results.", "structure": {"cell": {"a": 3.387, "b": 16.419, "c": 3.622}, "sites": [["Zr", "4c", 0, 0.1069, 0.25], ["Co", "4c", 0, 0.4578, 0.25], ["Au", "4c", 0, 0.2956, 0.25]], "relaxed_in": "r²SCAN", "starting_structure": "a calculated one from the Alexandria database"}, "values": {"plasma_frequency_eV": 2.81, "rms_fermi_velocity_1e5_m_per_s": 3.4, "resistivity_times_mean_free_path_1e-16_ohm_m2": 23.8, "lowest_plasma_frequency_eV": 1.75, "highest_plasma_frequency_eV": 3.83, "resistivity_times_mean_free_path_along_best_axis_1e-16_ohm_m2": 14.0, "resistivity_times_mean_free_path_along_worst_axis_1e-16_ohm_m2": 56.1}, "ground_state": {"method": "r²SCAN", "program": "dft", "energy_above_hull_meV_per_atom": 51, "magnetic_order": "antiferromagnetic", "kind_of_order_is_decided_in_this_method": false}, "notes_on_the_results": {"notes": ["The plasma frequency is 3.83 eV along c, 2.44 along a and 1.75 along b, with a root mean square of 2.81. On their own k-mesh, these sums have 0.44 states per eV and atom at the Fermi level.", "The resistivity times λ is 14.0 × 10⁻¹⁶ Ω m² along c, 27.3 along a and 56.1 along b, with a harmonic mean of 23.8.", "The remaining notes are on the crystal's structure and ground state.", "The magnetic order is undecided, since the lowest states are too close to rank with confidence."]}, "run_times": {"this_property": ["r²SCAN single point with band energies, 3 runs (12 atoms, 594 k-points, spin-polarised): from 28 s (bands at 85 k-points) to 63 s (bands at 320 k-points) on 16 vCPUs (AMD EPYC), summing to 2.0 min.", "BoltzTraP2, band interpolation and Boltzmann transport, 2 runs (12 atoms, 14 bands): 5 s (85 irreducible k-points) and 6 s (196 irreducible k-points) on 4 vCPUs (AMD EPYC).", "Together these used 33 vCPU-minutes."]}}